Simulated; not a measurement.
{"formula": "Ac2PH2I", "space_group": "P-3m1", "property": "spin–orbit splittings at the band edges", "method": {"name": "r²SCAN with spin–orbit coupling", "program": "dft", "known_error": "In our tests on 11 semiconductors with no atom heavier than tellurium, r²SCAN's split-off energies were typically 5% under the measured ones (in Carrier and Wei, arXiv:cond-mat/0403409), while its gaps are usually too narrow, and its spin splittings have had only one test against measurement (Sakano et al., arXiv:1205.3005)."}, "notes": ["The bands, and so the gap, were made self-consistent with spin–orbit coupling, with no atom moved.", "The crystal has an inversion, which with time reversal keeps every level twofold, so no band's spins are split.", "The remaining notes are on the crystal's structure and ground state.", "The gap in r²SCAN is typically 20 to 30% too narrow, by our tests."], "structure": {"cell": {"a": 4.328, "c": 8.927}, "sites": [["Ac", "2d", "1/3", "2/3", 0.2062], ["P", "1a", 0, 0, 0], ["H", "2d", "1/3", "2/3", 0.7575], ["I", "1b", 0, 0, 0.5]], "relaxed_in": "r²SCAN", "starting_structure": "a calculated one from the Alexandria database"}, "values": {"r²SCAN_gap_without_the_coupling_eV": 1.95, "r²SCAN_gap_with_the_coupling_eV": 1.94, "valence_top_at": "Γ", "conduction_bottom_at": "M", "valence_spin_splitting_meV": 0, "valence_spin_splitting_coefficient_α_eV_Å": 0, "conduction_spin_splitting_meV": 0, "conduction_spin_splitting_coefficient_α_eV_Å": 0}, "ground_state": {"method": "r²SCAN", "program": "dft", "energy_above_hull_meV_per_atom": 0, "magnetic_order": "none"}, "notes_on_the_results": {"notes": ["Without the coupling, neither edge is a threefold level that lies clear of the other bands, so no split-off energy is given."]}, "run_times": {"this_property": ["r²SCAN+SOC single point with band energies (6 atoms, 81 k-points, with a search for the band edges over many further k-points): 35 s on 16 vCPUs (AMD EPYC)."]}}